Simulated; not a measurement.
{"material": "amorphous SiO₂/largely crystalline HfO₂ with an oxide layer of 50% Cs and 50% Tl", "family": "dipole layers between amorphous silica and largely crystalline hafnia", "design": {"dopant": "Tl", "codopant": "Cs", "share": 50}, "added_cations_1e14_per_cm2": {"Cs": 3.63, "Tl": 3.63}, "method": "Learned potentials made this structure. NEP89 quenched the two films, and PET-MAD relaxed them, and then, with every mass set to 25 u, melted the middle of the stack at 5000 K, held it at 3200 K for 4.5 ps, cooled it to 1400 K in 9 ps and then to 100 K, and relaxed it. r²SCAN at 500 eV (PAW, Γ point, dipole correction) then relaxed it for up to 12 steps, towards 0.12 eV/Å. Atoms tagged 0 stayed where the potentials put them, and those tagged 2 moved as one body. The undoped stacks' and crystalline oxides' values were calculated beforehand in the DFT code, with the same PAW files. A threshold shift is the vacuum step of a blank, which is the same stack with a layer of HfO₂, less this stack's.", "check_against_measurements": "This method missed its check: for six elements, differences between mean shifts were 0.32 V off, where 0.25 was allowed and predicting no change gives 0.44. That supports a large change's direction, and not its size. The other quantities are unchecked. No measured shift was compared for Cs. No measured shift was compared for Tl.", "limits": "There is no silicon channel, gate metal or fixed charge, and the layer was put at the interface by hand. The potentials have no explicit long-range electrostatics. PET-MAD's energies favour large dipoles more than r²SCAN's do, so it probably exaggerates differences between layers. The slab's free faces can set its gap. The melt's height is fixed by an assumed volume for each oxide, which the added thickness mostly repeats.", "note": "This is one small glass. Its step scatters from glass to glass by 0.6 to 1.2 V, depending on the layer, so only the mean of many is a prediction. A state's shares are as the DFT code divides it among the atoms, and another division would give other shares.", "zero_of_the_shifts": "The blank only adds HfO₂ to HfO₂, which should shift nothing, yet its vacuum step lies 0.26 ± 0.05 V from that of the stack with no layer, for an unknown cause. So the zero of these shifts is unsure by about that much, and those from the blank were mostly more negative than the measured ones.", "threshold_shift_of_all_cells_V": {"mean": -1.722, "standard_error": 0.103, "cells": 122, "mean_from_the_stack_with_no_layer": -1.457}, "r2SCAN": {"vacuum_step_hafnia_less_silica_eV": -0.509, "slab_gap_eV": 3.285, "highest_filled_state_shares": {"O": 0.63, "Si": 0.01, "Hf": 0.03, "Tl": 0.32, "Cs": 0.02}, "lowest_empty_state_shares": {"O": 0.35, "Si": 0.02, "Hf": 0.07, "Tl": 0.46, "Cs": 0.1}, "threshold_shift_V": -1.435, "largest_force_left_eV_per_angstrom": 0.074, "dopants": {"Cs": {"effective_coordination_number": 5.52, "oxygen_bond_angstrom": 3.153, "share_of_its_oxygens_on_Si": 0.73, "share_of_its_oxygens_on_Hf": 0.27}, "Tl": {"effective_coordination_number": 2.74, "oxygen_bond_angstrom": 2.501, "share_of_its_oxygens_on_Si": 0.44, "share_of_its_oxygens_on_Hf": 0.56}}, "Si_O_Si_bridges": 46, "oxygens_on_one_Si": 4, "O_O_bonds": 0}, "structure_from_the_learned_potentials": {"cell_angstrom": [10.5, 10.5, 30.0], "elements": "O O O O O Si Si O Si Si Si Si O O O O O O Si O O O Si O Si Si O Si Si O O O O O O Si O O O O Si O O O O Si Si Si O O O Si Si Si O O O O O O O Si O O O Si O O Si Si O O Hf Hf O Hf Hf O Hf O O O O O Hf O O O O Hf O O Hf Hf Hf Hf Hf O Hf O O Hf Hf O O O O O O O O Hf O O Hf O Hf O O O O O Hf O O Hf O O O O O Hf O O O O Hf O Hf O O O Hf O Tl O Cs O O Cs Cs Cs Tl Tl Tl O", "tags": "111000101010110100111100010011000101110011101011010100111101110001110000212121122211121111122121111122212111222222222221211111122122211121121222111111111111", "positions_angstrom": [[7.35, 0.365, 10.043], [1.262, 7.965, 9.672], [9.652, 8.486, 13.021], [3.056, 2.138, 5.343], [9.836, 2.84, 7.636], [6.588, 8.017, 8.592], [9.424, 7.129, 12.301], [6.633, 6.939, 7.388], [2.823, 8.247, 9.4], [5.746, 5.693, 6.9], [5.772, 3.433, 11.365], [9.728, 3.36, 6.081], [9.793, 9.863, 10.384], [2.825, 2.131, 12.038], [7.892, 8.933, 8.438], [1.974, 10.37, 11.135], [4.562, 0.267, 6.51], [6.863, 2.815, 7.576], [6.643, 6.284, 11.321], [10.412, 1.096, 12.317], [4.642, 3.852, 12.42], [6.634, 7.249, 10.022], [1.737, 2.535, 6.176], [1.404, 1.349, 7.253], [3.181, 6.99, 6.756], [0.592, 6.525, 9.906], [0.522, 5.616, 8.585], [4.098, 9.515, 7.377], [5.213, 9.777, 13.577], [4.689, 8.241, 13.411], [2.936, 9.624, 8.528], [5.341, 8.984, 8.266], [10.031, 4.957, 6.206], [6.362, 10.045, 12.422], [1.696, 6.51, 6.355], [0.411, 0.442, 10.972], [3.661, 8.178, 10.798], [2.645, 6.832, 12.878], [3.284, 7.019, 8.39], [5.412, 4.876, 8.262], [3.311, 0.627, 11.715], [0.529, 1.593, 9.762], [6.797, 4.67, 11.078], [1.871, 3.975, 6.945], [5.276, 2.949, 9.91], [6.883, 3.196, 5.981], [1.544, 5.7, 12.505], [3.288, 3.223, 13.163], [3.531, 8.483, 6.254], [2.024, 4.31, 13.128], [0.426, 2.668, 5.221], [3.997, 7.436, 12.205], [5.512, 3.273, 8.376], [0.095, 1.511, 8.208], [9.699, 6.812, 10.677], [7.838, 6.624, 12.375], [1.514, 5.607, 10.889], [0.006, 5.994, 12.99], [6.562, 4.777, 5.851], [3.828, 0.064, 13.151], [4.658, 0.547, 10.764], [8.617, 10.114, 9.28], [9.449, 0.382, 8.11], [4.343, 6.039, 6.176], [8.344, 2.953, 5.373], [6.251, 0.616, 11.218], [6.581, 2.106, 11.86], [5.149, 6.348, 11.92], [0.892, 5.282, 7.046], [4.426, 1.811, 6.134], [4.299, 2.592, 7.557], [5.72, 2.302, 5.286], [7.349, 1.768, 24.349], [0.398, 0.182, 20.583], [2.096, 0.624, 24.769], [5.813, 0.089, 19.147], [3.848, 1.775, 24.349], [3.831, 0.259, 19.898], [5.903, 7.043, 18.688], [2.093, 5.878, 24.777], [0.345, 3.028, 22.77], [9.096, 8.318, 24.718], [0.238, 2.869, 18.385], [9.149, 9.741, 21.192], [3.817, 2.079, 20.785], [5.6, 0.624, 24.772], [5.798, 1.672, 20.638], [4.891, 6.97, 20.499], [1.944, 9.503, 21.169], [7.587, 2.635, 20.564], [0.225, 5.313, 19.327], [0.343, 5.553, 22.962], [3.843, 7.028, 24.346], [0.713, 6.536, 20.853], [9.096, 9.686, 23.24], [7.758, 8.371, 20.689], [8.631, 5.533, 19.172], [9.139, 4.359, 21.125], [0.427, 3.381, 20.305], [5.185, 0.875, 17.486], [9.093, 5.876, 24.779], [0.345, 1.771, 24.35], [5.597, 9.689, 23.244], [5.755, 9.403, 21.109], [5.595, 5.88, 24.776], [7.571, 6.294, 17.643], [8.972, 1.266, 16.293], [1.945, 4.692, 21.161], [7.348, 0.303, 22.951], [5.595, 3.066, 24.724], [9.096, 3.063, 24.732], [2.095, 9.692, 23.24], [2.092, 8.319, 24.712], [0.345, 8.279, 22.759], [7.346, 7.025, 24.349], [0.345, 0.306, 22.954], [9.095, 4.435, 23.257], [7.355, 3.026, 22.77], [5.592, 8.32, 24.718], [1.695, 1.784, 20.771], [3.846, 8.28, 22.76], [0.038, 10.446, 18.69], [3.877, 5.241, 20.133], [9.532, 7.353, 20.2], [4.617, 8.684, 18.583], [9.352, 1.447, 18.146], [3.454, 3.342, 19.374], [7.35, 8.275, 22.762], [3.845, 5.552, 22.963], [7.129, 8.895, 18.886], [3.849, 0.306, 22.956], [5.596, 4.44, 23.254], [2.097, 3.065, 24.724], [7.626, 1.067, 19.128], [7.213, 6.459, 20.202], [7.939, 3.666, 18.912], [0.344, 7.027, 24.346], [9.535, 1.847, 20.59], [3.779, 8.693, 20.502], [9.094, 0.619, 24.77], [4.582, 5.63, 18.279], [7.348, 5.552, 22.963], [2.093, 4.438, 23.253], [3.847, 3.028, 22.767], [6.517, 1.875, 15.732], [2.411, 7.101, 20.126], [8.322, 8.793, 16.025], [3.577, 2.904, 14.662], [5.33, 4.262, 21.135], [9.469, 3.545, 11.221], [10.399, 3.705, 15.43], [5.118, 5.414, 15.333], [2.951, 2.234, 17.198], [0.489, 10.217, 14.144], [3.656, 9.68, 16.501], [5.745, 10.019, 15.035]]}, "structure_after_r2SCAN": {"cell_angstrom": [10.5, 10.5, 30.0], "elements": "O O O O O Si Si O Si Si Si Si O O O O O O Si O O O Si O Si Si O Si Si O O O O O O Si O O O O Si O O O O Si Si Si O O O Si Si Si O O O O O O O Si O O O Si O O Si Si O O Hf Hf O Hf Hf O Hf O O O O O Hf O O O O Hf O O Hf Hf Hf Hf Hf O Hf O O Hf Hf O O O O O O O O Hf O O Hf O Hf O O O O O Hf O O Hf O O O O O Hf O O O O Hf O Hf O O O Hf O Tl O Cs O O Cs Cs Cs Tl Tl Tl O", "tags": "111000101010110100111100010011000101110011101011010100111101110001110000212121122211121111122121111122212111222222222221211111122122211121121222111111111111", "positions_angstrom": [[7.368, 0.366, 10.039], [1.242, 7.966, 9.641], [9.646, 8.46, 12.988], [3.056, 2.138, 5.343], [9.836, 2.84, 7.636], [6.588, 8.017, 8.592], [9.41, 7.095, 12.289], [6.633, 6.939, 7.388], [2.808, 8.245, 9.401], [5.746, 5.693, 6.9], [5.757, 3.406, 11.37], [9.728, 3.36, 6.081], [9.81, 9.849, 10.37], [2.839, 2.09, 11.97], [7.892, 8.933, 8.438], [1.988, 10.332, 11.092], [4.562, 0.267, 6.51], [6.863, 2.815, 7.576], [6.629, 6.252, 11.306], [10.451, 1.068, 12.314], [4.635, 3.802, 12.442], [6.637, 7.233, 10.012], [1.737, 2.535, 6.176], [1.404, 1.349, 7.253], [3.181, 6.99, 6.756], [0.584, 6.527, 9.902], [0.522, 5.616, 8.585], [4.098, 9.515, 7.377], [5.224, 9.725, 13.554], [4.708, 8.191, 13.38], [2.936, 9.624, 8.528], [5.341, 8.984, 8.266], [10.031, 4.957, 6.206], [6.372, 10.005, 12.4], [1.696, 6.51, 6.355], [0.433, 0.419, 10.963], [3.636, 8.151, 10.8], [2.644, 6.787, 12.891], [3.284, 7.019, 8.39], [5.412, 4.876, 8.262], [3.326, 0.584, 11.675], [0.532, 1.583, 9.758], [6.79, 4.636, 11.073], [1.871, 3.975, 6.945], [5.266, 2.937, 9.904], [6.883, 3.196, 5.981], [1.534, 5.672, 12.49], [3.252, 3.163, 13.134], [3.531, 8.483, 6.254], [1.998, 4.257, 13.056], [0.426, 2.668, 5.221], [3.986, 7.388, 12.196], [5.512, 3.273, 8.376], [0.095, 1.511, 8.208], [9.684, 6.792, 10.661], [7.824, 6.592, 12.358], [1.522, 5.624, 10.873], [-0.005, 5.963, 12.971], [6.562, 4.777, 5.851], [3.849, 0.018, 13.104], [4.676, 0.508, 10.724], [8.628, 10.106, 9.282], [9.449, 0.382, 8.11], [4.343, 6.039, 6.176], [8.344, 2.953, 5.373], [6.257, 0.587, 11.209], [6.569, 2.077, 11.854], [5.122, 6.298, 11.867], [0.892, 5.282, 7.046], [4.426, 1.811, 6.134], [4.299, 2.592, 7.557], [5.72, 2.302, 5.286], [7.025, 1.745, 24.405], [0.056, 0.168, 20.65], [1.772, 0.602, 24.824], [5.512, 0.065, 19.207], [3.525, 1.752, 24.404], [3.501, 0.244, 19.904], [5.586, 7.023, 18.74], [1.77, 5.855, 24.832], [0.022, 3.005, 22.826], [8.772, 8.295, 24.774], [-0.044, 2.859, 18.447], [8.816, 9.72, 21.247], [3.482, 2.025, 20.865], [5.277, 0.601, 24.828], [5.467, 1.645, 20.693], [4.57, 6.959, 20.546], [1.616, 9.493, 21.217], [7.241, 2.63, 20.617], [-0.089, 5.309, 19.397], [0.02, 5.53, 23.018], [3.52, 7.005, 24.402], [0.39, 6.518, 20.928], [8.773, 9.663, 23.295], [7.43, 8.338, 20.757], [8.323, 5.523, 19.23], [8.816, 4.353, 21.178], [0.11, 3.37, 20.369], [4.939, 0.784, 17.477], [8.77, 5.853, 24.835], [0.022, 1.748, 24.405], [5.274, 9.666, 23.299], [5.423, 9.39, 21.158], [5.272, 5.857, 24.831], [7.269, 6.294, 17.699], [8.754, 1.254, 16.341], [1.631, 4.672, 21.219], [7.025, 0.28, 23.007], [5.272, 3.043, 24.779], [8.773, 3.04, 24.787], [1.772, 9.669, 23.296], [1.769, 8.296, 24.768], [0.022, 8.256, 22.815], [7.023, 7.002, 24.404], [0.022, 0.283, 23.009], [8.772, 4.412, 23.312], [7.032, 3.003, 22.826], [5.269, 8.298, 24.774], [1.368, 1.768, 20.834], [3.523, 8.257, 22.816], [-0.295, 10.46, 18.753], [3.573, 5.219, 20.2], [9.204, 7.324, 20.284], [4.295, 8.659, 18.621], [9.032, 1.478, 18.208], [3.164, 3.296, 19.445], [7.027, 8.252, 22.818], [3.521, 5.529, 23.019], [6.814, 8.879, 18.958], [3.526, 0.283, 23.012], [5.272, 4.417, 23.31], [1.774, 3.043, 24.779], [7.296, 1.071, 19.172], [6.89, 6.433, 20.251], [7.624, 3.653, 18.965], [0.021, 7.004, 24.401], [9.21, 1.841, 20.634], [3.448, 8.674, 20.544], [8.771, 0.596, 24.825], [4.284, 5.59, 18.349], [7.024, 5.529, 23.018], [1.77, 4.416, 23.308], [3.524, 3.005, 22.822], [6.279, 1.798, 15.715], [2.092, 7.073, 20.199], [8.268, 8.744, 16.206], [3.449, 2.807, 14.638], [5.037, 4.251, 21.187], [9.473, 3.501, 11.292], [10.483, 3.513, 15.435], [4.979, 5.289, 15.469], [2.724, 2.054, 17.389], [0.35, 10.176, 14.181], [3.553, 9.572, 16.406], [5.739, 9.96, 15.018]]}, "run_times": ["melt and quench of 2 cells with the learned potential PET-MAD, 64 runs (156 atoms): 1,880 to 4,487 s each on 4 vCPUs (AMD EPYC, Intel Xeon).", "r²SCAN relaxation, 124 runs (156 atoms): 123 to 1,184 s each on 16 vCPUs (AMD EPYC, Intel Xeon).", "HSE06 single point, 4 runs (156 atoms): 455 to 1,571 s each on 16 vCPUs (AMD EPYC, Intel Xeon)."]}